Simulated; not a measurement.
{"formula": "CaHgGa2Br8", "space_group": "R-3", "property": "effective masses", "method": {"name": "r²SCAN+rVV10 without spin–orbit coupling or phonons, as the bare bands' conductivity masses, averaged over each edge's carriers at 300 K", "program": "The DFT code and BoltzTraP2 26.3.1", "known_error": "We have no test on bands as narrow as its holes', whose masses depend strongly on the functional, and whose real carriers often hop as small polarons, while in our tests the electrons' masses of 12 semiconductors were 8% off HSE06's."}, "notes": ["A carrier's mass is the harmonic mean over directions.", "The distance to the next band is the least at one k-point, among the states within 0.1 eV of the edge.", "Values are capped at 50 mₑ. A heavier mass is only rough, and the interpolation's noise can make it far too light.", "Coordinates of k are in the reciprocal axes of the conventional cell.", "The remaining notes are on the crystal's structure and ground state.", "The gap of a halide in r²SCAN+rVV10 is typically 25 to 35% too narrow, by our tests."], "caution": "The crystal's structure or ground state is in some doubt; see the notes after the results.", "values": {"electron_mass_mₑ": 2.2, "electron_masses_by_direction_mₑ": {"in the ab plane": 1.7, "along c": 6.0}, "electron_density_of_states_mass_mₑ": 4.6, "effective_density_of_conduction_states_at_300_K_per_cm3": 2.5e+20, "conduction_bottom_at": "Γ", "distance_to_the_next_conduction_band_eV": 0.01, "hole_mass_mₑ": 7.9, "hole_masses_by_direction_mₑ": {"in the ab plane": 5.3, "along c": "over 50"}, "hole_density_of_states_mass_mₑ": 14, "effective_density_of_valence_states_at_300_K_per_cm3": 1.3e+21, "valence_top_at": "zone-boundary point k = (0, 0.5, 1)", "distance_to_the_next_valence_band_eV": 1.17}, "structure": {"cell": {"a": 6.753, "c": 28.835}, "sites": [["Ca", "3a", 0, 0, 0], ["Hg", "3b", 0, 0, 0.5], ["Ga", "6c", 0, 0, 0.245], ["Br", "6c", 0, 0, 0.1665], ["Br", "18f", -0.003, 0.3496, 0.9419]], "relaxed_in": "r²SCAN+rVV10", "starting_structure": "a calculated one from the Alexandria database"}, "ground_state": {"method": "r²SCAN+rVV10", "program": "dft", "energy_above_hull_meV_per_atom": 45, "magnetic_order": "none"}, "notes_on_the_results": {"notes": ["Holes, whose edge lies at the zone-boundary point k = (0, 0.5, 1): 5.31 mₑ in the ab plane and 190 along c, with a harmonic mean of 7.85. Their density-of-states mass, with all bands and valleys, is 14.0 mₑ. At the edge's own wavevector, the next band lies 1.24 eV lower. Among the states within 0.1 eV of the edge, that vertical distance falls to about 1.17 eV.", "The remaining notes are on the crystal's structure and ground state.", "The crystal's relaxation moved far from the starting structure.", "The crystal's strongest bonds, judged by their lengths, formed layers before its relaxation, and now form a three-dimensional network."]}, "run_times": {"this_property": ["r²SCAN+rVV10 single point with band energies, 6 runs (12 atoms, 32 k-points): from 8 s (bands at 40 k-points) to 29 s (bands at 320 k-points) on 16 vCPUs (Intel Xeon), summing to 96 s.", "r²SCAN+rVV10 single point with band energies (12 atoms, 32 k-points, bands at 1 k-point): 7 s on 4 vCPUs (Intel Xeon).", "BoltzTraP2, band interpolation and Boltzmann transport (12 atoms, 3 bands, 572 irreducible k-points): 13 s on 4 vCPUs (AMD EPYC).", "Together these used 27 vCPU-minutes."]}}